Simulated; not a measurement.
{"material": "amorphous ZnSnO₃", "defect": "Hf in place of Sn", "method": "These results are calculated by density functional theory, in the hybrid HSE06 unless a key names another functional. The film is modelled by 6 periodic cells, with no surface, which were chosen from 8 for a low energy and a wide gap. First the learned potential PET-MAD-S 1.6 quenched them from the melt at about 60 K/ps, with springs to keep hot anions from pairing. r²SCAN then aged each by keeping whichever of over 100 local disturbances lowered it, and r²SCAN+rVV10 relaxed it to zero stress. Plain r²SCAN then relaxed its atoms once more. Each site is a random Sn atom of a cell. The film only relaxes about the defect, and isn't melted or annealed with it, so an impurity that was there during growth may be bonded otherwise. Our plane-wave PAW DFT code relaxed each charge at fixed volume and spin, first in r²SCAN (500 eV) from distorted starts and from the neighbouring charges' structures, and then in HSE06 (450 eV) from the best of those, at the k-point (¼, ¼, ¼), with Γ too for the band edges. Spin–orbit coupling and zero-point motion are left out. Charged cells have Kumagai and Oba's correction, and vertical levels that of Gake et al., both in our own code, with the film's dielectric constants from perturbation theory in r²SCAN, at Γ in one to three of its cells.", "known_error": "In our tests, mostly on vacancies, H and main-group guests in oxides and nitrides, a site's thermodynamic level in HSE06 moved by 0.05 eV in VASP at the same structures (root mean square), by 0.2 in a cell four times as large, and by 0.2 with 60% more starts, which moved a mean of six sites by 0.1. Most hardly moved, and a few by 1 eV or more. Those starts moved HSE06's vertical levels by 0.4 eV, and formation energies in both HSE06 and r²SCAN by 0.2, apart from two sites in Si₃N₄. Where we compared them, HSE06's gaps of such cells lay from about 1.5 eV under measured ones (SiO₂ and AlN) to about 1 over (Nb₂O₅), so whether a level near an edge is in a real film's gap isn't settled.", "check_against_measurements": "In HSE06, eleven vertical levels in amorphous oxides were 0.9 eV from measured absorption, photoemission and detrapping energies (root mean square), which misses our bar of 0.6, though an absorption also has the attraction that these leave out. The error in a change was 1.2 eV, against 2.1 for predicting none. HSE06's thermodynamic levels in two silicate glasses failed against redox potentials in melts: under 80% of pairs were in order, and changes were worse than predicting none. A melt compensates each charge and these cells don't, and the errors follow the defect's charge, by about 1 eV for each unit.", "definitions": "A level is the Fermi level at which two relaxed charges are equal in energy, whatever barrier lies between them. A vertical level keeps the atoms of its first charge, and has no attraction between electron and hole. Each method's edges are its own highest filled and lowest empty levels of the same cell with nothing added. They can be tail states, and they and the film's own traps can lie on the miscoordinated atoms that a fast quench leaves. U is the level at which a charge gains an electron less that at which it loses one. It is given only at sites where every carrier is on or beside the defect, and the spin on the Hf changes in both steps with no bond between anions made or broken, so its mean needn't be the difference of the mean levels. A carrier counts as spread if under about half of it lies in a sphere of 15 atoms' volume. So small a cell can't hold a shallow, hydrogen-like state. A state with no unpaired electron is spin-restricted. Each method has its own state of each charge, which is the lowest that it found, except that one with a spread carrier has to be 0.7 eV lower to count, and one with a carrier trapped elsewhere 0.5 eV. Charges that weren't tried can be lower, as the film itself can trap further carriers. A bond is any contact within 0.45 Å of the covalent radii's sum that no third atom bridges at over 80°. Formation energies have the Fermi level at the method's own valence edge, and exchange atoms with hcp Hf and grey Sn. They leave out what the glass itself gained, where undoing the defect shows a gain. If the Hf held all the change, its formal valence would be the charge plus 4. An atom's spin or share is that in its Voronoi cell.", "charges_tried": ["+1", "0", "−1"], "site": "5 of 6", "place_angstrom": [0.3, 5.53, 3.24], "bonds_of_the_Sn_that_was_there_in_r2scan": "O at 2.02, O at 2.05, O at 2.07, O at 2.11, O at 2.11, O at 2.15 Å", "the_host_cells_atoms_by_number_of_bonds_in_r2scan": {"O": {"3": 44, "4": 19}, "Sn": {"5": 6, "6": 15}, "Zn": {"3": 1, "4": 15, "5": 5}}, "structure_before_relaxing_made_from_the_r2scan_host": {"lattice_angstrom": [[10.829, -0.054, -0.116], [-0.051, 10.991, 0.168], [-0.115, 0.17, 10.831]], "positions_angstrom": {"O1": [5.59, 1.34, 6.99], "O2": [10.02, 7.13, 3.83], "O3": [5.53, 1.42, 10.45], "O4": [0.97, 8.15, 5.74], "O5": [3.1, 6.61, 8.19], "O6": [7.96, 2.64, 5.92], "O7": [8.58, 5.85, 9.74], "O8": [3.0, 1.12, 8.79], "O9": [9.78, 3.94, 2.46], "O10": [4.75, 8.95, 3.37], "O11": [2.29, 5.01, 5.63], "O12": [2.45, 0.02, 1.31], "O13": [3.14, 5.42, 10.56], "O14": [0.18, 4.65, 10.52], "O15": [4.3, 9.68, 7.27], "O16": [6.32, 9.38, 0.71], "O17": [3.99, 10.98, 5.03], "O18": [1.65, 11.0, 6.86], "O19": [8.86, 8.48, 10.56], "O20": [10.04, 9.82, 4.89], "O21": [0.06, 1.63, 1.02], "O22": [8.53, 11.06, 10.57], "O23": [6.7, 10.26, 5.08], "O24": [7.37, 0.75, 2.51], "O25": [5.36, 3.75, 1.13], "O26": [0.18, 2.15, 6.53], "O27": [10.34, 6.23, 1.42], "O28": [4.1, 4.98, 3.24], "O29": [10.47, 1.85, 9.08], "O30": [9.43, 8.11, 7.89], "O31": [7.02, 9.9, 8.58], "O32": [8.67, 6.55, 5.96], "O33": [-0.08, 9.27, 1.86], "O34": [9.08, 0.14, 7.23], "O35": [9.76, 4.13, 7.56], "O36": [1.73, 3.93, 8.41], "O37": [1.72, 7.09, 3.13], "O38": [7.68, 6.02, 1.39], "O39": [1.74, 1.89, 4.02], "O40": [0.34, 10.25, 9.75], "O41": [8.08, 3.14, 0.38], "O42": [8.03, 9.15, 2.89], "O43": [6.97, 3.7, 3.3], "O44": [9.81, 1.39, 3.95], "O45": [5.64, 7.29, 9.68], "O46": [4.26, 2.4, 3.42], "O47": [1.15, 7.55, 10.08], "O48": [1.65, 4.16, 2.46], "O49": [5.39, 4.43, 5.74], "O50": [2.81, 2.67, 11.07], "O51": [6.69, 6.54, 3.9], "O52": [7.55, 2.42, 8.59], "O53": [7.12, 5.17, 7.52], "O54": [5.1, 3.88, 8.73], "O55": [4.78, 6.73, 1.62], "O56": [3.26, 2.58, 6.41], "O57": [4.83, 0.5, 1.97], "O58": [1.57, 10.34, 3.98], "O59": [0.53, 6.11, 7.54], "O60": [10.59, 4.4, 4.78], "O61": [3.67, 9.74, 10.33], "O62": [3.77, 7.46, 5.21], "O63": [6.07, 7.85, 6.53], "Sn64": [9.12, 9.78, 8.98], "Sn65": [6.37, 3.23, 7.13], "Sn66": [3.69, 0.75, 10.75], "Sn67": [3.3, 4.15, 1.37], "Sn68": [3.69, 3.75, 4.83], "Sn69": [9.11, 6.01, 7.84], "Sn70": [0.68, 4.13, 6.64], "Sn71": [3.1, 0.59, 3.19], "Sn72": [9.31, 4.73, 0.6], "Sn73": [6.05, 5.35, 2.4], "Sn74": [2.3, 6.93, 6.41], "Sn75": [0.51, 0.6, 5.14], "Sn76": [6.04, 2.21, 2.37], "Sn77": [6.69, 6.14, 5.83], "Sn78": [0.55, 8.67, 3.74], "Sn79": [3.68, 0.59, 6.79], "Sn80": [4.95, 9.14, 5.39], "Sn81": [1.51, 5.75, 9.39], "Sn82": [6.21, 10.0, 2.59], "Sn83": [9.23, 2.17, 7.5], "Zn84": [6.58, 10.94, 10.15], "Zn85": [8.8, 9.61, 1.2], "Zn86": [7.02, 11.01, 6.89], "Zn87": [3.4, 3.05, 8.45], "Zn88": [4.63, 5.74, 9.18], "Zn89": [8.48, 10.83, 4.2], "Zn90": [3.67, 7.14, 3.21], "Zn91": [6.38, 3.17, 10.1], "Zn92": [0.3, 2.49, 2.72], "Zn93": [9.81, 8.19, 5.99], "Zn94": [5.59, 8.6, 8.3], "Zn95": [10.76, 7.73, 0.39], "Zn96": [8.34, 7.21, 2.96], "Zn97": [9.13, 1.87, 10.69], "Zn98": [0.98, 0.76, 8.34], "Zn99": [8.88, 3.23, 4.21], "Zn100": [0.57, 10.82, 0.89], "Zn101": [7.39, 7.23, 10.49], "Zn102": [1.99, 9.17, 9.72], "Zn103": [4.83, 8.13, 0.33], "Zn104": [0.9, 2.86, 10.41], "Hf105": [0.3, 5.53, 3.24]}}, "gap_in_hse06_ev": 2.44, "gap_in_r2scan_ev": 1.25, "levels": [{"charges": "+1/0", "above_valence_edge_in_hse06_ev": 0.71, "below_conduction_edge_in_hse06_ev": 1.73, "above_valence_edge_in_r2scan_ev": 0.05, "notes_on_hse06": ["Here the spin changes on the atoms beside the Hf, and hardly on the Hf itself."]}, {"charges": "0/−1", "above_valence_edge_in_hse06_ev": null, "below_conduction_edge_in_hse06_ev": null, "notes_on_hse06": ["Here there is no value, as a carrier is spread over the cell at charge −1."]}], "vertical_levels": [{"from_charge": "+1", "to_charge": "0", "above_valence_edge_in_hse06_ev": 2.29, "below_conduction_edge_in_hse06_ev": 0.15}, {"from_charge": "0", "to_charge": "+1", "above_valence_edge_in_hse06_ev": -0.29, "below_conduction_edge_in_hse06_ev": 2.73, "notes_on_hse06": ["Here it lies within the valence band."]}], "states_in_hse06": [{"charge": "+1", "unpaired_electrons": 1, "carriers": "on or beside the defect", "lowest_of_the_charges_tried_at_fermi_levels": "below 0.71 eV", "formation_energy_in_r2scan_ev": -5.9, "correction_included_in_hse06_ev": 0.24, "bonds_of_the_added_Hf": "O at 2.01, O at 2.03, O at 2.12, O at 2.14, O at 2.14, O at 2.14, O at 2.76 Å", "atoms_with_most_spin": [{"atom": "O27", "spin": 0.52, "from_the_added_atom_angstrom": 2.1, "bonds": "Zn at 1.91, Sn at 2.08, Hf at 2.12 Å"}, {"atom": "O2", "spin": 0.42, "from_the_added_atom_angstrom": 2.1, "bonds": "Zn at 1.89, Sn at 2.10, Hf at 2.14 Å"}], "other_minima": [{"uncorrected_energy_over_this_in_hse06_ev": 0.53, "unpaired_electrons": 1}], "unpaired_electrons_tried_in_either_method": [1], "starts": {"HSE06": 3, "r²SCAN": 14}, "largest_force_ev_per_angstrom": 0.034, "relaxed_positions_of_atoms_that_moved_over_0.15_angstrom": {"O2": [10.02, 7.01, 3.47], "O4": [0.82, 7.95, 5.61], "O11": [2.2, 5.03, 5.47], "O27": [10.5, 6.21, 1.48], "Zn93": [9.79, 8.32, 6.08], "Hf105": [0.49, 5.39, 3.34]}}, {"charge": "0", "unpaired_electrons": 0, "lowest_of_the_charges_tried_at_fermi_levels": "above 0.71 eV", "formation_energy_in_r2scan_ev": -5.85, "bonds_of_the_added_Hf": "O at 2.02, O at 2.06, O at 2.06, O at 2.14, O at 2.14, O at 2.15 Å", "unpaired_electrons_tried_in_either_method": [0], "starts": {"HSE06": 1, "r²SCAN": 7}, "largest_force_ev_per_angstrom": 0.035}, {"charge": "−1", "unpaired_electrons": 1, "carriers": "some spread over the cell", "bonds_of_the_added_Hf": "O at 2.02, O at 2.06, O at 2.06, O at 2.14, O at 2.15, O at 2.15 Å", "atoms_with_most_spin": [{"atom": "Sn76", "spin": 0.05, "from_the_added_atom_angstrom": 6.1, "bonds": "O at 1.98, O at 1.99, O at 2.06, O at 2.09, O at 2.15 Å"}], "unpaired_electrons_tried_in_either_method": [1], "starts": {"HSE06": 4, "r²SCAN": 8}, "largest_force_ev_per_angstrom": 0.025}]}